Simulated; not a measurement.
{"formula": "BaO2", "space_group": "I4/mmm", "property": "electric field gradients and quadrupole couplings", "method": {"name": "r²SCAN", "program": "dft", "known_error": "In our tests on 74 crystals, 83 quadrupole couplings of various elements lay typically 10% from the measured ones, and within 25% four times in five, though small ones can be far off."}, "notes": ["The gradients are for atoms at rest. Vzz is the tensor's principal value of largest size. A coupling is the size of eQVzz/h, for the isotope's tabulated quadrupole moment Q (Stone, IAEA, INDC(NDS)-0833, 2021).", "The remaining notes are on the crystal's structure and ground state.", "The gap in r²SCAN is typically 20 to 30% too narrow, by our tests."], "caution": "The crystal's structure or ground state is in some doubt; see the notes after the results.", "values": {"sites": {"Ba": {"Vzz_1e21_V_per_m2": -1.24, "asymmetry": 0.0, "isotope": "137Ba", "quadrupole_coupling_size_MHz": 7.1, "highest_NQR_line_MHz": 3.55}, "O": {"Vzz_1e21_V_per_m2": 29.3, "asymmetry": 0.0, "Vzz_axis": "along c (towards a neighbouring O)", "isotope": "17O", "quadrupole_coupling_size_MHz": 18.1, "highest_NQR_line_MHz": 5.44}}}, "structure": {"cell": {"a": 3.81, "c": 6.858}, "sites": [["Ba", "2a", 0, 0, 0], ["O", "4e", 0, 0, 0.3921]], "relaxed_in": "r²SCAN", "starting_structure": "a measured one from the Crystallography Open Database"}, "ground_state": {"method": "r²SCAN", "program": "dft", "energy_above_hull_meV_per_atom": 0, "magnetic_order": "none"}, "notes_on_the_results": {"notes": ["By Löwdin's projections, O's p orbital along the axis of Vzz holds 1.05 electrons, and the two across it 1.81 each on average. These counts move charge from anions to cations, so they compare only between sites with like neighbours, and to about 0.03 electron. They can explain a change of tens of percent in a gradient, but no smaller one.", "The remaining notes are on the crystal's structure and ground state.", "Learned potentials relaxed some other structures of this formula and put them higher, and DFT didn't calculate them, so one may still be lower."]}, "run_times": {"this_property": ["r²SCAN single point with electric field gradients (3 atoms, 800 k-points): 3 s on 4 vCPUs (AMD EPYC).", "r²SCAN single point (3 atoms, 800 k-points): 3 s on 4 vCPUs (Intel Xeon).", "Together these used 24 vCPU-seconds."]}}